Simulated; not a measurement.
{"reaction": "In(OAc) → In + OAc", "what": "Loss of OAc from (acetato)indium as a radical, in the gas", "ligands": {"OAc": "acetato"}, "about": "Each species is calculated as one uncharged molecule in vacuum, in its lowest form found, whatever its form in a real solid, liquid or vapour. Molecules are chosen to fill series, and some have never been made.", "series": ["Loss of OAc from M(OAc) as a radical, in the gas", "Loss of X from InX as a radical, in the gas"], "method": {"program": "The DFT code, in Gaussian basis sets, with all electrons and scalar relativity (X2C).", "structures": "Shapes, conformers and spins were searched with the learned potential OrbMol-v2. The lowest few of each spin were then relaxed in PBE0-D3(BJ), which also gave the harmonic vibrations. That used x2c-TZVPPall on C and H, and the energies' basis on other atoms.", "energies": "Single points on those structures, each with a search for lower electronic states, in x2c-TZVPPall (quadruple zeta from K on) with added diffuse functions, and with no counterpoise correction. Open shells are unrestricted, and so is a singlet where that lowers it. Each species has the spin that is lowest in ωB97M-V, which is the main method. ωB97M(2) is a double hybrid.", "CCSD(T)": "On restricted Hartree–Fock orbitals, in x2c-TZVPPall, plus MP2's change on going to x2c-QZVPPall with added diffuse functions. Hf to Hg instead have cc-pwCVTZ-PP and cc-pwCVQZ-PP, with core potentials. The valence is correlated, with any shells just under it, and the rest is frozen. It isn't extrapolated to a complete basis. Where CCSD(T)'s reference wasn't Hartree–Fock's lowest determinant, both runs of MP2 kept that reference, by maximum overlap. ", "thermal_terms": "An ideal gas at 1 bar, of rigid rotors with PBE0-D3(BJ)'s unscaled harmonic vibrations. The entropy of modes under about 100 cm⁻¹ is damped by Grimme's formula. Only one conformer counts, so entropies and free energies of floppy molecules are rough. All the methods share these terms, and the spin–orbit shift.", "charges_and_bond_orders": "Intrinsic charges and spin populations come from the DFT code's own form of intrinsic atomic orbitals, and bond orders are Wiberg–Mayer indices in similar orbitals.", "spin_orbit_coupling": "Only degenerate radicals' first-order lowering is counted, from their PBE0 orbitals, or for a free atom from the DFT code's built-in PBE atom."}, "check_against_measurements": "This reaction counts as unchecked, as the check had too few cases like it. On 36 measured main-group bond enthalpies (nearly all to H, halogens or alkyls, and none of them to Ga or In), ωB97M-V is off by a mean of 10 kJ/mol (3.1%), and passes the marks that were set beforehand.", "check_of_the_search": "Of 139 random reactions that were searched again, with 2.5 times the effort and other random starts, 0 of 263 species and 2 of 32 saddles came out over 4 kJ/mol lower. The largest fall in a barrier was 41 kJ/mol (13%). The reaction enthalpies moved by a mean of 0.1 kJ/mol (0.04%). That leaves out 1 whose repeat hadn't ended.", "doubts": ["In has a degenerate ground state, whose spin–orbit lowering (about 19 kJ/mol to first order) is treated only roughly, and may be missed in part or wholly. Every method shares that error.", "Some of these results are doubtful; see the notes after them."], "products_less_reactants": {"enthalpy_at_298_K_kJ_per_mol": {"ωB97M-V": 428.5, "PBE0-D3(BJ)": 404.4, "r²SCAN-D4": 397.4, "ωB97M(2)": 427.8, "CCSD(T)": 427.8}, "agreement": "The 5 values agree on its sign. They span 31 kJ/mol, or 7% of ωB97M-V's.", "its_parts_kJ_per_mol": {"ωB97M-V electronic energy": 452.9, "spin–orbit shift": -18.9, "PBE0-D3(BJ) zero-point energy": -7.3, "heating to 298 K": 1.8}, "PBE0-D3(BJ)_entropy_at_298_K_J_per_mol_K": 122, "ωB97M-V_Gibbs_energy_at_1_bar_kJ_per_mol": {"298 K": 392, "500 K": 367, "700 K": 341}, "D3(BJ)_dispersion's_part_of_PBE0's_value_kJ_per_mol": 4.9}, "the_broken_bond_in_PBE0-D3(BJ)": {"ligand": "OAc", "binds": "by 2 of its 2 possible donor atoms", "distances_Å": {"In–O": [2.318, 2.32]}, "sum_of_those_bonds'_orders": 0.69, "ligand's_intrinsic_charge_e": -0.57, "ligand's_Bader_charge_e": -0.76, "electronic_energy_to_part_the_unrelaxed_fragments_kJ_per_mol": 444, "their_relaxation_afterwards_kJ_per_mol": {"the rest": 0, "the ligand": -16}}, "ceilings_on_the_rate": {"method": "A rough ceiling, as no path was searched: the equilibrium constant, times the rate at which the two products would rejoin if every collision of hard spheres 5 Å across did so, and at most kT/h. A barrier to rejoining, a change of spin or the need to line up makes the real rate lower, perhaps by powers of ten. It's the forward rate alone, in the high-pressure limit, so a small molecule at a reactor's pressure can be far slower, and a surface far faster. The rates aren't checked against measurements, and an error of 10 kJ/mol changes one 8-fold at 300 °C. The methods share their entropies, whose error can be tenfold too, and isn't in the spread.", "200 °C": {"log10_of_the_rate_per_s": {"ωB97M-V": -31.1, "PBE0-D3(BJ)": -28.4, "r²SCAN-D4": -27.7, "ωB97M(2)": -31.0, "CCSD(T)": -31.0}, "spread_across_methods_in_powers_of_ten": 3.4, "in_ωB97M-V": {"set_by": "the products' parting", "ΔH_kJ_per_mol": 429, "log10_of_the_prefactor_of_exp(−ΔH/RT)_per_s": 16.2}}, "300 °C": {"log10_of_the_rate_per_s": {"ωB97M-V": -22.9, "PBE0-D3(BJ)": -20.7, "r²SCAN-D4": -20.0, "ωB97M(2)": -22.8, "CCSD(T)": -22.8}, "spread_across_methods_in_powers_of_ten": 2.8, "in_ωB97M-V": {"set_by": "the products' parting", "ΔH_kJ_per_mol": 429, "log10_of_the_prefactor_of_exp(−ΔH/RT)_per_s": 16.2}}, "400 °C": {"log10_of_the_rate_per_s": {"ωB97M-V": -17.1, "PBE0-D3(BJ)": -15.2, "r²SCAN-D4": -14.6, "ωB97M(2)": -17.0, "CCSD(T)": -17.0}, "spread_across_methods_in_powers_of_ten": 2.4, "in_ωB97M-V": {"set_by": "the products' parting", "ΔH_kJ_per_mol": 429, "log10_of_the_prefactor_of_exp(−ΔH/RT)_per_s": 16.2}}}, "species": [{"species": "In(OAc)", "name": "(acetato)indium", "formula": "C2H3InO2", "spin": "singlet", "spins_tried": ["singlet", "triplet"], "starts_relaxed": {"by the learned potential": 30, "by DFT, until clearly higher": 6}, "in_PBE0-D3(BJ)": {"bonds_to_the_centre": [{"ligand": "OAc", "count": 1, "binds": "by 2 of its 2 possible donor atoms", "distances_Å": {"In–O": [2.318, 2.32]}, "sum_of_those_bonds'_orders": 0.69, "ligand's_intrinsic_charge_e": -0.57}], "angles_degrees": {"O–In–O": [57]}, "centre's_charge_e": {"intrinsic": 0.57, "Bader": 0.76}, "dipole_moment_D": 0.5, "highest_filled_level_eV": -6.8, "orbital_gap_eV": 5.2, "zero_point_energy_kJ_per_mol": 132.3, "entropy_at_298_K_J_per_mol_K": 337, "strongest_harmonic_infrared_bands_[cm⁻¹,km/mol]": [[258, 68], [693, 89], [1463, 84], [1502, 271], [1580, 185]], "atoms_Å": "In 0.000 0.000 0.000; O -1.392 -1.847 0.176; C -2.215 -1.190 0.875; C -3.446 -1.868 1.397; O -2.005 0.023 1.163; H -4.259 -1.152 1.505; H -3.733 -2.694 0.750; H -3.219 -2.271 2.386"}}, {"species": "In", "name": "indium atom", "formula": "In", "spin": "doublet", "⟨S²⟩_in_ωB97M-V": 0.753, "spins_tried": ["doublet", "quartet"], "in_PBE0-D3(BJ)": {"centre's_intrinsic_spin_population": 1.0, "dipole_moment_D": 0.0, "highest_filled_level_eV": -3.6, "orbital_gap_eV": 1.68, "zero_point_energy_kJ_per_mol": 0.0, "entropy_at_298_K_J_per_mol_K": 174, "atoms_Å": "In 0.000 0.000 0.000"}}, {"species": "OAc", "name": "the neutral radical of the acetato ligand", "formula": "C2H3O2", "smiles": "CC([O])=O", "spin": "doublet", "⟨S²⟩_in_ωB97M-V": 0.757}], "notes_on_the_results": {"doubts": ["The DFT code warned of OAc in CCSD(T) (other roots, reference not lowest), so that method's value is less sure."]}, "run_times": ["search over shapes, conformers and spins, with the learned potential OrbMol-v2, 2 runs (7 to 8 atoms): 19 to 31 s each on 4 vCPUs (AMD EPYC).", "PBE0-D3(BJ) relaxations and vibrations, in the DFT code, 3 runs (1 to 8 atoms): 20 to 389 s each on 4 vCPUs (AMD EPYC).", "single points in four functionals, with PBE0's charges and bond orders, in the DFT code, 3 runs (1 to 8 atoms): 21 to 85 s each on 4 vCPUs (AMD EPYC).", "PBE0 single points without and with spin–orbit coupling, in the DFT code, 3 runs (1 to 8 atoms): 10 to 17 s each on 4 vCPUs (AMD EPYC).", "CCSD(T) in a triple-zeta basis, and MP2 in a quadruple-zeta one, in the DFT code, 3 runs (7 to 8 atoms): 52 to 77 s each on 8 vCPUs (AMD EPYC, Intel Xeon).", "CCSD(T) in a triple-zeta basis, and MP2 in a quadruple-zeta one, in the DFT code (1 atoms): 14 s on 4 vCPUs (AMD EPYC).", "PBE0-D3(BJ) single points of the two unrelaxed fragments, in the DFT code (1 atoms): 11 s on 4 vCPUs (AMD EPYC)."]}